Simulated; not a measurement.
{"formula": "Cu8Au2Ge", "space_group": "C2/m", "property": "Mössbauer parameters", "of": {"nucleus": "197Au"}, "method": {"name": "r²SCAN", "program": "dft", "known_error": "Those of linear gold(I) were 11 to 38% too small, and those of square-planar gold(III) up to 1.9 mm/s off, most of all where the measured one is near zero."}, "notes": ["Spin–orbit coupling is left out, which can move the gradients at and beside Au. In our tests it moved some heavy elements' by next to nothing, and Bi's in Bi₂Se₃ by over half.", "The line was fitted to shifts from −1.47 to +2.45 mm/s, so one outside that range may be further off."], "values": {"sites": {"Au": {"isomer_shift_mm_per_s": null, "quadrupole_splitting_mm_per_s": 1.42, "Vzz_1e21_V_per_m2": 13.4, "asymmetry": 0.16, "Vzz_axis": "at 60° to its shortest bond (to Cu)"}}}, "structure": {"cell": {"a": 12.915, "b": 5.24, "c": 4.531, "beta": 102.02}, "sites": [["Cu", "4g", 0, 0.2402, 0], ["Cu", "4i", 0.1664, 0, 0.2738], ["Cu", "8j", 0.1625, 0.2467, 0.7782], ["Au", "4i", 0.3381, 0, 0.7194], ["Ge", "2c", 0, 0, 0.5]], "relaxed_in": "r²SCAN", "starting_structure": "a calculated one from the Alexandria database"}, "ground_state": {"method": "r²SCAN", "program": "dft", "energy_above_hull_meV_per_atom": 75, "magnetic_order": "none"}, "notes_on_the_results": {"notes": ["The parameters are for atoms at rest. Velocities are for the γ ray of 77.3 keV. The splitting has the sign of eQVzz, for the ground level's tabulated quadrupole moment Q of +547 mb (Stone, IAEA, INDC(NDS)-0833, 2021).", "At Au the isomer shift comes out as +2.83 mm/s.", "By Löwdin's projections in the DFT code, Au's d orbitals hold 9.75 electrons, and dxy + dx²−y² − (dxz + dyz)/2 − dz² is −0.03, with z along the axis of Vzz. These counts move charge from anions to cations, so they compare only between sites with like neighbours, and to about 0.03 electron. A positive imbalance makes Vzz more positive, but uneven p orbitals, which aren't counted, often outweigh it.", "The isomer shift is against a source in Pt, from the density at the nucleus by a straight line that is fitted to the measured shifts of 12 sites. It misses those by nearly a fifth of their range, so the shift isn't given as a value."]}, "run_times": {"this_property": ["r²SCAN single point with electric field gradients (11 atoms, 1,344 k-points): 64 s on 16 vCPUs (Intel Xeon).", "r²SCAN single point with electric field gradients on a coarser k-mesh as a check (11 atoms, 600 k-points): 1.8 min on 4 vCPUs (Intel Xeon).", "r²SCAN single point (11 atoms, 600 k-points): 33 s on 16 vCPUs (Intel Xeon).", "Together these used 33 vCPU-minutes."]}}